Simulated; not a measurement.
{"formula": "CeAg2CuCl8", "space_group": "P-1", "property": "band gap", "method": {"name": "HSE06, without phonons or spin–orbit coupling", "program": "dft", "known_error": "In our tests on 44 magnetic insulators of 3d metals, HSE06 missed the measured gap, mostly an edge of absorption, by 0.7 eV on average, and was usually too wide."}, "notes": ["Whether the gap is direct is judged in the zone of the magnetic cell, which is twice as large as the crystal's primitive cell and folds its bands.", "The remaining notes are on the crystal's structure and ground state.", "r²SCAN binds monovalent Cu in halides too weakly against divalent Cu and the metal, by 0.3 to 0.5 eV for each Cu atom in our tests against measurement. So it makes the real CuCl, CuBr and CuI unstable, and halides with less Cu too stable.", "r²SCAN+rVV10 can choose the wrong magnetic order, or give one to a crystal that really has none."], "caution": "The crystal's structure or ground state is in some doubt; see the notes after the results.", "structure": {"cell": {"a": 6.037, "b": 6.283, "c": 7.629, "alpha": 87.63, "beta": 87.83, "gamma": 86.25}, "sites": [["Ag", "2i", 0.5083, 0.5123, 0.7236], ["Ce", "1a", 0, 0, 0], ["Cu", "1b", 0, 0, 0.5], ["Cl", "2i", 0.2213, 0.1456, 0.2694], ["Cl", "2i", 0.2572, 0.1613, 0.7541], ["Cl", "2i", 0.2567, 0.6481, 0.0037], ["Cl", "2i", 0.2266, 0.691, 0.5033]], "relaxed_in": "r²SCAN+rVV10", "starting_structure": "a calculated one from the Alexandria database"}, "values": {"band_gap_eV": 1.59, "gap_type": "indirect, but nearly direct", "least_direct_gap_eV": 1.61, "sizes_of_the_largest_moments_within_atomic_spheres_μB": {"Cu": 0.64}}, "ground_state": {"method": "r²SCAN+rVV10", "program": "dft", "energy_above_hull_meV_per_atom": 42, "band_gap_eV": 0.52, "magnetic_order": "antiferromagnetic"}, "notes_on_the_results": {"notes": ["The remaining notes are on the crystal's structure and ground state.", "The crystal's relaxation moved far from the starting structure."]}, "run_times": {"this_property": ["HSE06 single point with band energies (24 atoms, 18 k-points, bands at 7 k-points, spin-polarised): 13 min on 32 vCPUs (Intel Xeon)."]}}